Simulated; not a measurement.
{"fragment": "Zr(CH3NCH2)", "formula": "ZrC2H5N", "face": "ZrSi₂(021)", "about": "Part of a network of reactions for the thermal atomic layer deposition of ZrSi2 on itself. The slab was cut from the crystal at rev-vdW-DF2's lattice (a = 3.698, b = 14.789, c = 3.674 Å), and is 8.9 Å thick, with its lowest 56% of atoms held and Si outermost. In rev-vdW-DF2 it had the lowest surface energy, by only 2.8%, of 36 endings of 9 low-index faces that aren't polar, each in its smallest cell, at chemical potentials midway between those of the film's equilibria with its two neighbouring solids. In rev-vdW-DF2's tests of this slab with Cl, CO and an adatom, a finer k-mesh than the energies' moved an energy of adsorption by up to 0.02 eV (1.3%), a wider cell (where the site was the same) by 0.03 eV (2.3%), and more held layers by 0.10 eV (7.1%), where the percentages are of those energies' mean size. By rev-vdW-DF2's static energies this ending would take up more Si even at the film's Si-poor limit, so a lone fragment here binds to a face that would probably be partly covered.", "method": "Plane-wave PAW DFT. rev-vdW-DF2 made the structures and vibrations, from starts that learned potentials proposed, and r²SCAN+rVV10, optB88-vdW and RPBE are single points on those structures. optB88-vdW is close kin to rev-vdW-DF2, so their agreement shows little, and RPBE has no dispersion, so it binds large fragments too weakly. A star marks what is adsorbed. Each fragment is alone in its cell on a clean face, where a film that grows is crowded and rough. Energies are electronic, with no zero-point energy unless they say so. The slab is Zr18Si36, with its lowest 30 atoms held, in a cell of 0.92 nm² by 27.5 Å, with a dipole correction. Its k-mesh is 2×2 shifted for structures and 3×3 for energies, which are extrapolated from a Gaussian smearing of 0.2 eV. Each energy had a search for lower electronic states. rev-vdW-DF2's also tested for a magnet, and the other methods have spin only where it found one. Free molecules and solids were relaxed in rev-vdW-DF2 too, in cells and meshes of their own, and each method has one cutoff for them and the slab. Atoms count as bonded within 1.22 times the sum of their covalent radii plus 0.1 Å, and hollows of different stacking aren't told apart. Wavenumbers are with the slab held still, so by the reduced mass the stretch of a bond to one of its atoms is too low, by up to about half where that atom is much the lighter.", "search": "The learned potential PET-MAD relaxed 112 starts, which were made by docking it at random sites. It then tried 64 changes to the lowest. Another learned potential relaxed 144 more starts. DFT relaxed 5 of the proposed structures.", "known_errors": ["Against 9 binding energies of H, O and small molecules on Ru, Rh and Ir, derived from measurements, the mean absolute error was 0.33 eV (29% of the mean size) in rev-vdW-DF2, 0.49 (43%) in r²SCAN+rVV10, 0.33 (29%) in optB88-vdW and 0.29 (25%) in RPBE. In rev-vdW-DF2, all of them were too strong. RPBE's error is mostly that of NH₃ and two alkanes, which it binds too weakly or not at all. In rev-vdW-DF2, 7 differences between them of over 0.2 eV (0.61 on average) were 25% off, and 100% had the right sign. So rev-vdW-DF2 missed our pass mark (0.2 eV and 25%, with differences under 50% off and 85% right in sign). Trends between faces are barely tested. No measured case had a halogen, a precursor or a large ligand, or was on Mo or a compound.", "In all 26 whole reactions that were checked against tabulated enthalpies (of metal halides, carbonyls and RuO₄), all four methods put the way from the gaseous precursor to the film too far uphill, by a mean 1.6 to 1.9 eV a molecule (47% to 57% of the mean size). Their spread doesn't show this error, and how it's shared among the steps is unknown.", "A random 75 early fragments were searched again, about three times as hard and from another seed. In rev-vdW-DF2 that found a state over 0.1 eV lower (3% of a mean formation energy) in 6 of them, by at most 0.8 eV. The larger ones among them had had about 50 to 65 starts on PET-MAD, where later ones have 112."], "formation_energy_eV": {"reaction": "Zr(solid) + 2 CH4(g) + NH3(g) → Zr(CH3NCH2)* + 3 H2(g)", "rev-vdW-DF2": 0.77, "r²SCAN+rVV10": 0.9, "optB88-vdW": 0.73, "RPBE": 1.54, "range": "0.81 eV, 82% of their mean size (0.17 eV without RPBE)", "signs": "agree"}, "in_rev-vdW-DF2": {"bonded": "Zr to 4 Si and 2 Zr; C to 1 Si", "bonds_to_the_slab_Å": {"Zr1–Si(s)": [2.69, 2.69, 2.87, 3.02], "Zr1–Zr(s)": [3.07, 3.07], "C2–Si(s)": [1.95]}, "own_bonds_Å": {"C2–H3": 1.11, "C2–H4": 1.11, "Zr1–N5": 2.06, "C2–N5": 1.46, "N5–C6": 1.45, "C6–H7": 1.11, "C6–H8": 1.1, "C6–H9": 1.11}, "bader_charge_e": 0.31, "bader_charges_e": {"Zr1": 1.4, "C2": -0.26, "H3": 0.0, "H4": 0.0, "N5": -1.16, "C6": 0.34, "H7": 0.0, "H8": -0.02, "H9": 0.0}, "work_function_eV": {"clean": 4.95, "with_it": 4.17}, "d_band_centre_of_the_bonded_atoms_when_clean_eV": 1.31, "largest_move_of_a_slab_atom_Å": 0.23, "poses_and_their_eV_above_it_on_the_structures_mesh": [["Zr to 4 Si and 2 Zr; C to 1 Si", 0.0], ["Zr to 4 Si and 3 Zr; C to 1 Zr; N to 1 Si", 0.14], ["Zr to 4 Si and 3 Zr; C to 1 Si; N to 1 Zr", 0.17], ["Zr to 4 Si and 2 Zr; C to 1 Zr", 0.18], ["Zr to 4 Si and 3 Zr; C to 1 Si", 0.21]], "structure_Å": "Zr1 0.00 0.00 0.83; C2 -2.31 1.57 2.10; H3 -2.24 2.60 2.51; H4 -3.22 1.10 2.53; N5 -1.11 0.79 2.38; C6 -0.80 0.67 3.80; H7 -0.64 1.67 4.26; H8 0.12 0.08 3.95; H9 -1.61 0.17 4.35; Si(s) 0.51 -0.35 -1.97; Zr(s) -0.04 2.33 -1.17; Zr(s) -2.17 -0.85 -1.17; Si(s) 0.10 -2.41 -0.37; Si(s) 2.26 0.81 -0.37; Si(s) -2.44 1.63 0.15"}, "run_times": ["a search for a fragment's poses with the learned potential PET-MAD (63 atoms): 347 s on 16 vCPUs (AMD EPYC).", "relaxations with a learned potential, and not DFT (63 atoms): 24 s on one shared H100.", "rev-vdW-DF2 relaxation of a slab, 6 runs (54 to 63 atoms): 18 to 235 s each on 16 vCPUs (AMD EPYC, Intel Xeon).", "rev-vdW-DF2 single point on a slab, with a search for lower electronic states, 3 runs (54 to 63 atoms): 10 to 330 s each on 16 vCPUs (AMD EPYC, Intel Xeon).", "r²SCAN+rVV10 single point on a slab, with a search for lower electronic states, 2 runs (54 to 63 atoms): 144 to 227 s each on 16 vCPUs (Intel Xeon).", "optB88-vdW single point on a slab, with a search for lower electronic states, 2 runs (54 to 63 atoms): 75 to 90 s each on 16 vCPUs (Intel Xeon).", "RPBE single point on a slab, with a search for lower electronic states, 2 runs (54 to 63 atoms): 42 s each on 16 vCPUs (Intel Xeon).", "rev-vdW-DF2 force constants of an adsorbate by finite differences in the DFT code, 2 runs (63 atoms): 161 to 472 s each on 16 vCPUs (AMD EPYC, Intel Xeon)."]}